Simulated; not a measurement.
{"formula": "Sr2Eu(AsO4)2", "space_group": "R-3m", "property": "Bader charges", "method": {"name": "r²SCAN, with Bader's analysis of the density", "program": "our DFT code", "known_error": "In our tests on over 100 crystals, our DFT code's and VASP's mean charges of an element differed by 0.01 e in the median, and by about 0.3 e at most, in perchlorates, where our DFT code's match a calculation with all the electrons."}, "notes": ["A Bader charge is not an oxidation state: in a salt it's usually smaller, and in an alloy it also counts how the atoms share the space.", "Our own script averages the atoms' charges, and gives any maximum of the density on a bond between two like atoms of a non-metal or metalloid to those atoms.", "Electrons between the atoms, as in an electride, count as an atom's unless the density has a maximum there.", "The remaining notes are on the crystal's structure and ground state.", "r²SCAN can make the volume of a compound of divalent Eu 5% too small.", "r²SCAN can choose the wrong magnetic order in a metal."], "caution": "The crystal's structure or ground state is in some doubt; see the notes after the results.", "structure": {"cell": {"a": 5.588, "c": 20.066}, "sites": [["Sr", "6c", 0, 0, 0.2034], ["Eu", "3a", 0, 0, 0], ["As", "6c", 0, 0, 0.4062], ["O", "6c", 0, 0, 0.3226], ["O", "18h", 0.165, 0.835, 0.5656]], "relaxed_in": "r²SCAN", "starting_structure": "a calculated one, made by putting other elements into a structure from the Materials Project or the Crystallography Open Database and relaxing it with the learned potential PET-OMat"}, "values": {"mean_charges_e": {"Sr": 1.67, "Eu": 1.66, "As": 2.8, "O": -1.32}, "mean_basin_volumes_Å3": {"Sr": 16.1, "Eu": 18.5, "As": 7.4, "O": 14.4}}, "ground_state": {"method": "r²SCAN", "program": "our DFT code", "energy_above_hull_meV_per_atom": 33, "magnetic_order": "ferromagnetic", "kind_of_order_is_decided_in_this_method": false}, "notes_on_the_results": {"notes": ["The remaining notes are on the crystal's structure and ground state.", "The magnetic order is undecided, since the lowest states are too close to rank with confidence.", "r²SCAN puts europium's filled 4f states too high, which often closes a gap, and then makes its magnetic order unreliable. In that functional the crystal's electrons nearly fill whole bands, so the real one may well be a semiconductor."]}, "run_times": {"this_property": ["Our DFT code, r²SCAN single point with Bader charges (13 atoms, 675 k-points, spin-polarised): 41 s on 16 vCPUs (Intel Xeon)."]}}